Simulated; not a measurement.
{"formula": "LiGaTe2", "space_group": "I-42d", "property": "electric field gradients and quadrupole couplings", "method": {"name": "r²SCAN+rVV10", "program": "dft", "known_error": "In our tests on 74 crystals, 83 quadrupole couplings of various elements lay typically 10% from the measured ones, and within 25% four times in five, though small ones can be far off."}, "notes": ["The gradients are for atoms at rest. Vzz is the tensor's principal value of largest size. A coupling is the size of eQVzz/h, for the isotope's tabulated quadrupole moment Q (Stone, IAEA, INDC(NDS)-0833, 2021).", "Spin–orbit coupling is left out, which can move the gradients at and beside Te. In our tests it moved some heavy elements' by next to nothing, and Bi's in Bi₂Se₃ by over half.", "The remaining notes are on the crystal's structure and ground state.", "The gap in r²SCAN+rVV10 is typically 20 to 30% too narrow, by our tests.", "With spin–orbit coupling a gap in r²SCAN+rVV10 is usually too narrow, so it needn't be nearer the real one than the gap without."], "values": {"sites": {"Li": {"Vzz_1e21_V_per_m2": 0.054, "asymmetry": 0.0, "isotope": "7Li", "quadrupole_coupling_size_MHz": 0.052, "highest_NQR_line_MHz": 0.026}, "Ga": {"Vzz_1e21_V_per_m2": 0.42, "asymmetry": 0.0, "Vzz_axis": "along c", "isotope": "69Ga", "quadrupole_coupling_size_MHz": 1.75, "highest_NQR_line_MHz": 0.874}, "Te": {"Vzz_1e21_V_per_m2": -38.6, "asymmetry": 0.75}}}, "structure": {"cell": {"a": 6.335, "c": 11.754}, "sites": [["Li", "4a", 0, 0, 0], ["Ga", "4b", 0, 0, 0.5], ["Te", "8d", 0.2654, 0.25, 0.125]], "relaxed_in": "r²SCAN+rVV10", "starting_structure": "a calculated one from the Materials Project"}, "ground_state": {"method": "r²SCAN+rVV10", "program": "dft", "energy_above_hull_meV_per_atom": 0, "magnetic_order": "none"}, "notes_on_the_results": {"notes": ["By Löwdin's projections, Ga's p orbital along the axis of Vzz holds 0.63 electrons, and the two across it 0.63 each on average. These counts move charge from anions to cations, so they compare only between sites with like neighbours, and to about 0.03 electron. In our tests an imbalance of under 0.2 electron followed the gradient poorly."]}, "run_times": {"this_property": ["r²SCAN+rVV10 single point with electric field gradients (8 atoms, 200 k-points): 23 s on 4 vCPUs (AMD EPYC).", "r²SCAN+rVV10 single point (8 atoms, 200 k-points): 31 s on 4 vCPUs (AMD EPYC).", "Together these used 3.6 vCPU-minutes."]}}